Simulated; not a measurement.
{"formula": "Co2MnAl", "space_group": "Fm-3m", "property": "surface energy and work function", "of": {"face": "(1 0 0)", "terminations": ["2 Co, with MnAl at 1.42 Å beneath it as cut", "MnAl, with 2 Co at 1.42 Å beneath it as cut"]}, "method": {"name": "r²SCAN on a slab", "program": "dft", "known_error": "In our r²SCAN tests on four faces of Fe and Ni, work functions were 0.25 to 1.0 eV too low, and Fe's mean surface energy matched measurement; other magnets' are untested."}, "notes": ["The slab was started in the crystal's magnetic order, and no other was tried at the face.", "The surface stress is rough: in our test on one face of a metal, it went from 0.8 to 1.9 N/m with the mesh and the thickness.", "The moments are sizes, for each element's outermost atoms, however deep those lie. Each is within a sphere whose radius is about 0.4 of its atom's shortest bond, so a change in that bond at the face changes the value by that alone.", "The cut breaks 25.0 Co–Al (2.45 Å), 25.0 Co–Mn (2.45 Å), 12.5 Co–Co (2.83 Å) and 12.5 Mn–Al (2.83 Å) bonds per nm², for the two new faces together.", "The slab's two sides differ, so its energy and stress are their means, and any pair of numbers is in the order of the terminations.", "The slab is bare and stoichiometric. A learned potential (PET-OMat) chose its cut and starting positions, from which r²SCAN relaxed it, with its middle held. A reconstruction may have been missed, and no other thickness was tried.", "The remaining notes are on the crystal's structure and ground state.", "r²SCAN can give a metal moments that are too large, or that the real one lacks, and can choose the wrong order."], "values": {"mean_surface_energy_J_per_m2": 2.27, "work_function_eV": [4.27, 3.73], "mean_tensile_surface_stress_averaged_over_directions_N_per_m": 2.6, "outer_atoms_move_out_from_slab_middle_A": [{"Co": 0.17}, {"Al": -0.08, "Mn": 0.03}], "moment_within_spheres_of_topmost_atoms_μB": [{"Co": 1.86, "Mn": 3.19}, {"Co": 1.09, "Mn": 3.67}], "their_moment_within_spheres_in_the_crystal_μB": [{"Co": 0.85, "Mn": 2.86}, {"Co": 0.85, "Mn": 2.86}]}, "structure": {"cell": {"a": 5.661}, "sites": [["Co", "8c", 0.25, 0.25, 0.25], ["Mn", "4a", 0, 0, 0], ["Al", "4b", 0.5, 0.5, 0.5]], "relaxed_in": "r²SCAN", "starting_structure": "a calculated one from the Materials Project", "slab": {"atoms": 16, "thickness_A": 11.3, "surface_cell": {"a": 4.0, "b": 4.0, "gamma": 90.0}}}, "ground_state": {"method": "r²SCAN", "program": "dft", "energy_above_hull_meV_per_atom": 0, "magnetic_order": "ferromagnetic"}, "run_times": {"this_property": ["The learned potential PET-OMat, first guess at the structure, which DFT may not use (4 atoms): 8 s on 4 vCPUs (AMD EPYC).", "The learned potential PET-OMat, screening and relaxations of candidate slabs, 3 runs (at most 96 atoms): from 31 s (1 face) to 63 s (7 faces) on 16 vCPUs (AMD EPYC), summing to 2.1 min.", "r²SCAN relaxation in a fixed cell, 5 runs (spin-polarised, cell with vacuum): from 92 s (16 atoms, 81 k-points, 5 steps) to 23 min (32 atoms, 54 k-points, 7 steps) on 16 vCPUs, summing to 39 min.", "r²SCAN single point, 6 runs (spin-polarised): from 44 s (16 atoms, 196 k-points, cell with vacuum) to 6.5 min (32 atoms, 112 k-points, cell with vacuum) on 16 vCPUs (AMD EPYC), summing to 19 min.", "r²SCAN single point, 3 runs (4 atoms, spin-polarised): from 97 s (3,920 k-points) to 3.2 min (4,620 k-points) on 4 vCPUs (AMD EPYC), summing to 7.0 min.", "Together these used 16 vCPU-hours.", "These runs were for 5 cuts of its faces together."]}}